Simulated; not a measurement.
{"formula": "Pd2RhTe6", "space_group": "C2/m", "property": "electric field gradients and quadrupole couplings", "method": {"name": "r²SCAN+rVV10", "program": "our DFT code", "known_error": "In our tests on 74 crystals, 83 quadrupole couplings of various elements lay typically 10% from the measured ones, and within 25% four times in five, though small ones can be far off."}, "notes": ["The gradients are for atoms at rest. Vzz is the tensor's principal value of largest size. A coupling is the size of eQVzz/h, for the isotope's tabulated quadrupole moment Q (Stone, IAEA, INDC(NDS)-0833, 2021). A site's number counts its element's sites in the structure's order.", "Spin–orbit coupling is left out, which can move the gradients at and beside Te. In our tests it moved some heavy elements' by next to nothing, and Bi's in Bi₂Se₃ by over half.", "The gradient at Pd is what is left of large parts that cancel. In our repeats of gradients over 0.3 × 10²¹ V/m² that passed our other checks, our DFT code's and VASP's sizes differed by over a quarter at 3 of 36 sites of Pd and 12 of 55 of Pt."], "caution": "Some of these results are doubtful; see the notes after them.", "values": {"sites": {"Pd": {"Vzz_1e21_V_per_m2": -1.22, "asymmetry": 0.57, "Vzz_axis": "along b", "isotope": "105Pd", "quadrupole_coupling_size_MHz": 19.4, "highest_NQR_line_MHz": 5.53}, "Rh": {"Vzz_1e21_V_per_m2": 1.6, "asymmetry": 0.84}, "Te1": {"Vzz_1e21_V_per_m2": -12.5, "asymmetry": 0.6}, "Te2": {"Vzz_1e21_V_per_m2": 33.6, "asymmetry": 0.03}, "Te3": {"Vzz_1e21_V_per_m2": 33.5, "asymmetry": 0.2}}}, "structure": {"cell": {"a": 20.534, "b": 4.044, "c": 5.322, "beta": 90.86}, "sites": [["Pd", "4i", 0.3396, 0, 0.508], ["Rh", "2a", 0, 0, 0], ["Te", "4i", 0.1201, 0, 0.1933], ["Te", "4i", 0.2173, 0, 0.7561], ["Te", "4i", 0.4584, 0, 0.2796]], "relaxed_in": "r²SCAN+rVV10", "starting_structure": "a calculated one from the Open Quantum Materials Database"}, "ground_state": {"method": "r²SCAN+rVV10", "program": "our DFT code", "energy_above_hull_meV_per_atom": 20, "magnetic_order": "none"}, "notes_on_the_results": {"notes": ["At Pd, a coarser mesh of k-points changes the gradient by 11%.", "By Löwdin's projections, Pd's d orbitals hold 9.24 electrons, and dxy + dx²−y² − (dxz + dyz)/2 − dz² is +0.06, with z along the axis of Vzz. These counts move charge from anions to cations, so they compare only between sites with like neighbours, and to about 0.03 electron. A positive imbalance makes Vzz more positive, but uneven p orbitals, which aren't counted, often outweigh it.", "At Rh, Te1, Te2 and Te3, a coarser mesh of k-points may change the gradient by up to a quarter, or by 0.04 × 10²¹ V/m² where it is small.", "Where the asymmetry is near 1, Vzz's sign and axis say little.", "The remaining notes are on the crystal's structure and ground state.", "The crystal lies 20 meV per atom above another structure of this formula, one built by analogy with a form of Pd₂AuTe₆, in space group P-31m."]}, "run_times": {"this_property": ["Our DFT code, r²SCAN+rVV10 single point with electric field gradients, 2 runs (9 atoms): 23 s (960 k-points) and 39 s (1,760 k-points) on 16 vCPUs (AMD EPYC).", "Our DFT code, r²SCAN+rVV10 single point (9 atoms, 400 k-points): 21 s on 16 vCPUs (AMD EPYC).", "Together these used 22 vCPU-minutes."]}}